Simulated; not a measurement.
{"formula": "C6H10Cl2Cu2N2O2", "space_group": "C2/c", "property": "relaxed structure and formation energy", "method": {"name": "r²SCAN+rVV10", "program": "dft", "known_error": "On molecular and organic crystals with hydrogen in our tests, none with a Hubbard U, it put 14 formation energies 0.1 eV per atom below their measured enthalpies, and made volumes 5% too small, on average. Its competing phases and elements may have used any of our builds. Put on one zero, their energies agreed within 0.13 meV per atom in nine of ten, but about one magnetic run in fifty ended in another state."}, "notes": ["The hull is built from a list of measured and predicted phases of these elements, in the same method. Most of those were relaxed by a learned potential and then loosely by DFT, which in a few left the potential's cell as it was.", "In our tests the cohesive energies of 22 transition metals missed by 0.4 eV per atom on average, and a compound carries its elements' errors in proportion.", "The formation energy leaves out zero-point energy, which matters with so much hydrogen, and in our tests those of compounds rich in N–H bonds lay 0.06 to 0.19 eV per atom below their measured enthalpies.", "An organic compound can lie far above the hull and still keep, since its bonds change only over high barriers.", "The groups are judged by their atoms' distances, and leave out bonds to metals.", "A label such as H1 counts that element's sites, in the structure's order.", "The formation energy is relative to N₂ molecules, H₂ molecules, fcc Cu, graphite, O₂ molecules and Cl₂ molecules.", "Our list of phases has no other structure of this formula, so none was compared.", "r²SCAN binds monovalent Cu in halides too weakly against divalent Cu and the metal, by 0.3 to 0.5 eV for each Cu atom in our tests against measurement. So it makes the real CuCl, CuBr and CuI unstable, and halides with less Cu too stable.", "r²SCAN+rVV10 puts Cu's and Ag's filled d levels too high, so such a compound's gap is typically 0.6 to 1.1 eV too narrow, and can close."], "caution": "Some of these results are doubtful; see the notes after them.", "structure": {"cell": {"a": 13.391, "b": 13.189, "c": 6.196, "beta": 98.85}, "sites": [["N", "8f", 0.1103, 0.1824, 0.2748], ["H", "8f", 0.0377, 0.0892, 0.0285], ["H", "8f", 0.0375, 0.2758, 0.0276], ["H", "8f", 0.0948, 0.3407, 0.263], ["H", "8f", 0.0948, 0.0238, 0.2647], ["H", "8f", 0.1259, 0.1822, 0.4418], ["Cu", "8f", 0.2494, 0.1719, 0.1848], ["C", "8f", 0.0501, 0.2741, 0.2067], ["C", "8f", 0.0502, 0.0906, 0.2073], ["C", "8f", 0.157, 0.4167, 0.7039], ["O", "8f", 0.0966, 0.4729, 0.6296], ["Cl", "8f", 0.1984, 0.1569, 0.8008]], "relaxed_in": "r²SCAN+rVV10", "before_relaxation": {"source": "a measured one from the Crystallography Open Database", "space_group": "C2/c", "cell": {"a": 13.458, "b": 13.488, "c": 6.362, "beta": 100.04}, "sites": [["N", "8f", 0.1104, 0.1789, 0.2729], ["H", "8f", 0.033, 0.087, 0.037], ["H", "8f", 0.036, 0.266, 0.058], ["H", "8f", 0.084, 0.32, 0.235], ["H", "8f", 0.088, 0.037, 0.246], ["H", "8f", 0.12, 0.178, 0.387], ["Cu", "8f", 0.2478, 0.1719, 0.1779], ["C", "8f", 0.0494, 0.2682, 0.2081], ["C", "8f", 0.0496, 0.0893, 0.2088], ["C", "8f", 0.1563, 0.4182, 0.7135], ["O", "8f", 0.0969, 0.4726, 0.6426], ["Cl", "8f", 0.1953, 0.1611, 0.7997]]}}, "values": {"formation_energy_eV_per_atom": -0.35, "energy_above_hull_meV_per_atom": 223, "cohesive_energy_eV_per_atom": 4.34, "band_gap_eV": 3.05, "gap_is_direct": false, "least_direct_gap_eV": 3.09, "density_g_per_cm3": 2.09, "volume_Å3_per_atom": 11.26, "magnetic_order": "none", "covalent_groups_of_non_metals_per_formula_unit": {"C4H10N2": 1, "CO": 2}, "dimensions_of_bonding": 1, "is_polar": false, "nearest_neighbours_Å": {"N–H": 1.02, "H–C": 1.09, "C–O": 1.14, "Cu–C": 1.77, "H–Cl": 2.31}, "neighbours": {"N": "1 H at 1.02 Å, 2 C at 1.48 Å (C–N–C 110°) and 1 Cu at 2.03 Å", "H1, H2, H3 and H4": "1 C at 1.09 to 1.10 Å", "H5": "1 N at 1.02 Å, facing 1 Cl at 2.31 Å (N–H···Cl 165°)", "Cu": "1 C at 1.77 Å, 1 N at 2.03 Å (C–Cu–N 124°) and 2 Cl at 2.36 and 2.38 Å [CuCNCl₂ tetrahedron, uneven bonds, angles 98 to 124°]", "C1 and C2": "2 H at 1.09 to 1.10 Å (107 to 108° apart), 1 N at 1.48 Å and 1 C at 1.52 Å (N–C–C 112°)", "C3": "1 O at 1.14 Å and 1 Cu at 1.77 Å (O–C–Cu 179°)", "O": "1 C at 1.14 Å", "Cl": "1 H at 2.31 Å (bonded to another atom) and 2 Cu at 2.36 and 2.38 Å (Cu–Cl–Cu 81°)"}, "shortest_distances_of_other_pairs_Å": {"Cu–Cu": 3.08}, "lowest_mixture_of_other_formulas": [{"formula": "NH4Cl", "space_group": "P-43m", "share_of_atoms": 0.5, "formation_energy_eV_per_atom": -0.706, "structure_is_from": "the Materials Project"}, {"formula": "C", "share_of_atoms": 0.229}, {"formula": "H2O", "space_group": "R-3", "share_of_atoms": 0.125, "formation_energy_eV_per_atom": -1.067, "structure_is_from": "the Materials Project"}, {"formula": "Cu", "share_of_atoms": 0.083}, {"formula": "CO2", "space_group": "Pa-3", "share_of_atoms": 0.062, "formation_energy_eV_per_atom": -1.384, "structure_is_from": "the Materials Project"}], "energy_above_that_mixture_meV_per_atom": 223}, "measured": ["The calculation began from the structure of COD 4075235 (doi:10.1021/om0601504).", "Measured: volume 11.85 Å³/atom (100 K, diffraction)."], "notes_on_the_results": {"notes": ["DFT reaches this structure both by itself and after a learned potential has taken the relaxation's first steps. No distortion of lower symmetry was looked for, except any that an order of spins or orbitals brings, so the crystal may be unstable against one.", "In a separate calculation of its elastic constants at 0 K, a strain lowered the structure's energy, so it came out mechanically unstable. These values are for it undistorted.", "Through its 1 N and 2 Cl, Cu shares an edge with 1 Cu. That count leaves out C and O.", "The strongest bonds, judged by their lengths, form chains, and the shortest contact between those is H–Cl at 2.31 Å. Between atoms other than H it is O–O at 2.92 Å.", "The relaxed crystal is itself among the listed phases, and the Materials Project or the COD lists a sample in its space group.", "No moments survive from a start with parallel spins.", "The band gap is indirect, from a point near k = (0.32, 0, 0.38) to the zone-boundary point k = (1, 0, 0). The least direct gap lies at a point near k = (0.35, 0, 0.34). Here k is in the reciprocal axes of the conventional cell."]}, "run_times": {"relaxation_and_ground_state": ["The learned potential PET-MAD, first guess at the structure, which DFT may not use (48 atoms): 37 s on 4 vCPUs (AMD EPYC).", "r²SCAN+rVV10 single point, 2 runs (48 atoms, 24 k-points, spin-polarised): 15 to 26 s each on 16 vCPUs (AMD EPYC).", "r²SCAN+rVV10 relaxation, 5 runs (48 atoms): from 12 s (24 k-points, 2 steps) to 32 s (24 k-points, 11 steps) on 16 vCPUs (AMD EPYC), summing to 1.8 min.", "r²SCAN+rVV10 single point with band energies, 2 runs (48 atoms, 24 k-points): 18 s (bands at 68 k-points) and 21 s (bands at 40 k-points) on 16 vCPUs (AMD EPYC).", "Together these used 52 vCPU-minutes."]}}